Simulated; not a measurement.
{"formula": "La2IrAu", "space_group": "R-3m", "property": "optical response and colour of a metal", "method": {"name": "r²SCAN", "program": "dft", "known_error": "In our tests on 21 metals, its reflectance near 633 nm missed the measured one by 4 percentage points in the median, but by 19 to 28 in copper, TiN and AuAl₂, and in an earlier test by 38 in VN."}, "notes": ["The spectrum is that of independent particles, without local fields or spin–orbit coupling. The free electrons' damping isn't calculated, but taken as 0.1 eV. The transitions between bands are smeared by 0.1 eV, and their lifetimes, which would smooth peaks and dips, are left out.", "A reflectance is a flat surface's at normal incidence, and the colour is that of its mirror reflection in daylight. They and ε are means over polarisations. The film is free-standing and has that mean ε, and the sunlight is AM1.5G. The sphere is far smaller than the wavelength, and a value for a range is a mean over photon energy. The dip is the lowest clear local minimum from 390 to 750 nm, and its place is only rough.", "r²SCAN puts the filled d bands of Au too high, so any transitions from them begin too low, in a true metal by some tenths of an eV. r²SCAN misplaces the f levels of La, so the transitions from or to them are unreliable.", "The lowest plasmon is taken as the first energy at which ε₁ rises through zero with an ε₂ under 2, or under 5 if that zero is sharp. The strongest peak of energy loss can lie far higher. Over 8 eV ε₁ often grazes zero, so the plasmon can be many eV wide, and another zero could have counted. Its energy hasn't been tested against measurement."], "values": {"unscreened_plasma_energy_of_free_electrons_eV": 3.44, "least_unscreened_plasma_energy_over_polarisations_eV": 3.3, "polarisation_of_plasmon_and_onset": "along c", "lowest_plasmon_eV": 11.16, "interband_onset_eV": null, "reflectance_percent": {"450 nm": 37, "550 nm": 45, "633 nm": 62, "650 nm": 63}, "permittivity_at_633_nm": {"ε1": -7.9, "ε2": 17}, "dip_in_reflectance": {"wavelength_nm": 490, "reflectance_percent": 37}, "interband_ε2": {"0.5 eV": 60, "0.75 eV": 18, "1 eV": 14, "1.25 eV": 22, "1.5 eV": 27, "2 eV": 14, "3 eV": 13, "5 eV": 6.9}, "plasmonic_quality_−ε1/ε2_at_633_nm": 0.48, "colour_CIELAB": {"L*": 74, "a*": 11, "b*": 12, "C*": 16}, "sunlight_absorbed_by_an_opaque_piece_percent": 46, "daylight_through_a_10_nm_film_percent": 38, "width_of_hyperbolic_range_eV": 0.0, "absorption_of_a_small_sphere_in_water_um2_per_um3": {"400 to 700 nm": 17, "700 to 1350 nm": 5.5}, "mean_interband_ε2_from_800_to_2500_nm": 23}, "structure": {"cell": {"a": 4.24, "c": 21.576}, "sites": [["La", "6c", 0, 0, 0.261], ["Ir", "3a", 0, 0, 0], ["Au", "3b", 0, 0, 0.5]], "relaxed_in": "r²SCAN", "starting_structure": "a calculated one from the Alexandria database"}, "ground_state": {"method": "r²SCAN", "program": "dft", "energy_above_hull_meV_per_atom": 39, "magnetic_order": "none"}, "notes_on_the_results": {"notes": ["The free electrons' plasma energy is 3.44 eV (3.3 across c and 3.7 along c). The plasmon is given for light polarised along c, where the crystal conducts best. That polarisation's ε₁ first rises through zero at 0.91 eV, but with an ε₂ of 15 that is too damped to count as a plasmon. The lowest zero that is sharp, or has little loss, is the plasmon at 11.16 eV.", "Up to 8 eV, the mean ε₂ of the transitions between bands has local peaks of 28 at 1.6 eV and 18 at 3.2 eV. For light polarised along c, the ε₂ of the transitions between bands is already over 1 at 0.3 eV, the lowest energy that is looked at, so no onset is given. A clear window, in which it stays under 1 just above the plasmon, is looked for only where the plasmon lies under 5 eV.", "Between 0.5 and 5 eV, a small sphere of it in water absorbs with its most prominent peak at 2.31 eV, where its cross-section for each volume is 23 μm² per μm³ and ε is −2.0 + 9.3i for the polarisation that absorbs most. By 5 eV that cross-section has risen further, to 77. The sphere's plasmon needs ε₁ near −3.5 and a small ε₂.", "From 3.28 eV to 3.51 eV, ε₁ is negative for one polarisation and positive for another, and that is the widest of several such stretches. But to count as hyperbolic it has to be larger in size than ε₂ in both, and no such range is 0.05 eV wide. Within that stretch it comes nearest at 3.42 eV, where ε is −2.2 + 15i across c and 2.6 + 17i along c.", "The remaining notes are on the crystal's structure and ground state.", "The crystal lies 39 meV per atom above another structure of this formula, one from our own calculations in space group C2/m."]}, "run_times": {"this_property": ["r²SCAN single point with independent-particle optics (4 atoms, 500 k-points, 91 bands, k·p interpolation between the k-points): 60 s on 4 vCPUs (AMD EPYC)."]}}